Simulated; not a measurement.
{"formula": "W3MoSe4S4", "space_group": "P-6m2", "property": "dielectric response", "method": {"name": "r²SCAN perturbation theory for the field, and r²SCAN+rVV10 finite displacements for the vibrations, at 0 K", "program": "dft", "known_error": "In our tests against measurements, in r²SCAN, electronic permittivities over 5, in transition metals' compounds, were typically 16% too high (12 crystals), and static ones under 20 in those compounds were 13% off (10, mostly measured at room temperature)."}, "notes": ["In our tests on crystals that have gaps under 1.5 eV and no Pb or Bi, the electronic permittivity was up to 40% off.", "The indices and the reflectance, at normal incidence, hold well below the gap and above the vibrations, and the polarisability is by Clausius and Mossotti's relation. A single permittivity is a mean over directions, and the single index and the reflectance follow from the mean electronic permittivity. The principal indices are listed lowest first, and the birefringence is their spread.", "Tensors have x along a and y in the plane of a and b, and a Born tensor is that of the atom at its site's listed position, with a row for each direction of the field. An element's sites are numbered in the structure's order.", "The listed frequencies are harmonic, at Γ and transverse, with each degenerate set given once. Stability away from Γ wasn't calculated.", "The static permittivity is for a cell that keeps its shape, so it leaves out any part from a piezoelectric strain.", "The values leave out spin–orbit coupling.", "The remaining notes are on the crystal's structure and ground state.", "With spin–orbit coupling a gap in r²SCAN+rVV10 is usually too narrow, so it needn't be nearer the real one than the gap without."], "caution": "Some of these results are doubtful; see the notes after them.", "structure": {"cell": {"a": 3.232, "c": 25.639}, "sites": [["W", "1a", 0, 0, 0], ["W", "2h", "1/3", "2/3", 0.2501], ["Mo", "1b", 0, 0, 0.5], ["Se", "2h", "1/3", "2/3", 0.0659], ["Se", "2h", "1/3", "2/3", 0.4344], ["S", "2g", 0, 0, 0.19], ["S", "2g", 0, 0, 0.3103]], "relaxed_in": "r²SCAN+rVV10", "starting_structure": "a calculated one from the Alexandria database"}, "values": {"static_permittivity": 11.7, "electronic_permittivity": 11.6, "ionic_permittivity": 0.13, "refractive_index": 3.4, "principal_refractive_indices": [2.446, 3.79, 3.79], "birefringence": 1.344, "reflectance_below_the_gap": 0.298, "electronic_polarisability_Å3_per_formula_unit": 43.1, "static_permittivity_tensor": [[14.5, 0, 0], [0, 14.5, 0], [0, 0, 6.01]], "electronic_permittivity_tensor": [[14.4, 0, 0], [0, 14.4, 0], [0, 0, 5.98]], "born_charges_e": [{"site": "W1", "mean": -0.93, "tensor": [[-1.15, 0, 0], [0, -1.15, 0], [0, 0, -0.51]]}, {"site": "W2", "mean": -0.38, "tensor": [[-0.36, 0, 0], [0, -0.36, 0], [0, 0, -0.43]]}, {"site": "Mo", "mean": -1.33, "tensor": [[-1.71, 0, 0], [0, -1.71, 0], [0, 0, -0.59]]}, {"site": "Se1", "mean": 0.46, "tensor": [[0.57, 0, 0], [0, 0.57, 0], [0, 0, 0.23]]}, {"site": "Se2", "mean": 0.66, "tensor": [[0.85, 0, 0], [0, 0.85, 0], [0, 0, 0.29]]}, {"site": "S1", "mean": 0.2, "tensor": [[0.18, 0, 0], [0, 0.18, 0], [0, 0, 0.23]]}, {"site": "S2", "mean": 0.2, "tensor": [[0.18, 0, 0], [0, 0.18, 0], [0, 0, 0.22]]}], "infrared_active_frequencies_cm-1": [16, 24, 28, 42, 252, 290, 293, 315, 346, 361, 420, 429], "permittivity_that_each_adds": [0.0, 0.0, 0.0, 0.0, 0.03, 0.0, 0.08, 0.0, 0.01, 0.0, 0.0, 0.0], "other_optical_frequencies_cm-1": [18, 31, 172, 177, 247, 255, 290, 420, 429], "highest_polar_longitudinal_frequency_cm-1": 429}, "ground_state": {"method": "r²SCAN+rVV10", "program": "dft", "energy_above_hull_meV_per_atom": 14, "magnetic_order": "none"}, "notes_on_the_results": {"notes": ["The least direct gap is only 0.99 eV in r²SCAN+rVV10, whose gaps are usually too narrow, so the electronic permittivity and the figures that grow with it may be too large. In our tests r²SCAN's ε∞ was 7% above measurement in GaAs, but 29% in Cu₂O, whose band edge has d states.", "Of the 0.13 that the ions add to the mean permittivity, 0.08 comes from the vibration at 293 cm⁻¹ (kinetic energy 62% Mo and 38% Se) and 0.03 from that at 252 cm⁻¹ (54% Se and 46% W). The polar vibrations' mean frequency, weighted by what each adds and taken over inverse squares, is 285 cm⁻¹. That leaves out those under 252 cm⁻¹, which together add under 0.01.", "The lowest optical vibration's kinetic energy is 53% Se, 30% W and 17% Mo, and the highest one's 75% S and 25% W.", "The lowest frequency is too near zero to tell whether the crystal would distort, since for such a vibration a real one under 20 cm⁻¹ can't be told from an imaginary one.", "The remaining notes are on the crystal's structure and ground state.", "The crystal's relaxation began in space group P3m1 with 12 atoms in the primitive cell, and ended within 0.03 Å of the higher symmetry of space group P-6m2.", "At its size, the gap in r²SCAN+rVV10 is typically 20 to 40% too narrow, by our tests, and can be under half the real one."]}, "run_times": {"this_property": ["r²SCAN+rVV10 finite-difference Γ-point phonons with their ground state (12 atoms, 200 k-points): 3.2 min on 16 vCPUs (Intel Xeon).", "r²SCAN DFPT permittivity and Born charges with their ground state (12 atoms, 200 k-points, further k-points of its own for the field's response): 44 s on 16 vCPUs (AMD EPYC).", "Together these used 63 vCPU-minutes."]}}